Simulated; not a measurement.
{"series": "Ions by the loss of H from PHX, in the gas", "what_changes": "the ligand X", "about": "These values are gathered from the members' own records, and the series may have further members that aren't given here. A pair of members is compared in the methods that have both. The methods disagree on it if two put it in opposite orders, each by more than any stated margin, and it's otherwise too close to tell if one is within that margin. Signs are counted likewise. A percentage is null where the mean size is within the margin. Agreement between methods doesn't show that they're right.", "quantities": [{"quantity": "the threshold at 0 K of dissociative attachment, with the electron on what is lost, in eV", "methods_and_checks": ["A threshold is the least energy that an electron has to bring for the parts at rest, with no barrier or resonance calculated, and a negative one means that the step gives out energy. Single points in PySCF, in a triple-zeta basis with diffuse functions (quadruple zeta for CCSD(T)), on ωB97X-D3(BJ) structures, with a shared spin–orbit shift and, unless the value is vertical, zero-point energy. A member may never have been made. Each ion has the lowest form that any start reached. Other isomers weren't searched for, and may lie lower. Thresholds of attachment aren't checked against measurements."], "members": [{"member": "e⁻ + PH2 → PH + H⁻ (X = H)", "ωB97M-V": 2.54, "PBE0-D3(BJ)": 2.61, "r²SCAN-D4": 2.57, "B2GP-PLYP-D3(BJ)": 2.68, "CCSD(T)": 2.52}, {"member": "e⁻ + PHMe → PMe + H⁻ (X = Me)", "ωB97M-V": 2.47, "PBE0-D3(BJ)": 2.53, "r²SCAN-D4": 2.47, "B2GP-PLYP-D3(BJ)": 2.61, "CCSD(T)": 2.44}, {"member": "e⁻ + PHEt → PEt + H⁻ (X = Et)", "ωB97M-V": 2.5, "PBE0-D3(BJ)": 2.55, "r²SCAN-D4": 2.49, "B2GP-PLYP-D3(BJ)": 2.63, "CCSD(T)": 2.47}, {"member": "e⁻ + PH(iPr) → P(iPr) + H⁻ (X = iPr, isopropyl)", "ωB97M-V": 2.51, "PBE0-D3(BJ)": 2.56, "r²SCAN-D4": 2.51, "B2GP-PLYP-D3(BJ)": 2.64, "CCSD(T)": 2.48}, {"member": "e⁻ + PH(tBu) → P(tBu) + H⁻ (X = tBu, tert-butyl)", "ωB97M-V": 2.52, "PBE0-D3(BJ)": 2.56, "r²SCAN-D4": 2.51, "B2GP-PLYP-D3(BJ)": 2.64, "CCSD(T)": 2.49}, {"member": "e⁻ + PH(CF3) → P(CF3) + H⁻ (X = CF3, trifluoromethyl)", "ωB97M-V": 2.56, "PBE0-D3(BJ)": 2.62, "r²SCAN-D4": 2.57, "B2GP-PLYP-D3(BJ)": 2.7, "CCSD(T)": 2.53}, {"member": "e⁻ + PH(SiH3) → P(SiH3) + H⁻ (X = SiH3, silyl)", "ωB97M-V": 2.51, "PBE0-D3(BJ)": 2.59, "r²SCAN-D4": 2.54, "B2GP-PLYP-D3(BJ)": 2.66, "CCSD(T)": 2.5}, {"member": "e⁻ + PHF → PF + H⁻ (X = F)", "ωB97M-V": 2.35, "PBE0-D3(BJ)": 2.42, "r²SCAN-D4": 2.35, "B2GP-PLYP-D3(BJ)": 2.48, "CCSD(T)": 2.33}, {"member": "e⁻ + PHCl → PCl + H⁻ (X = Cl)", "ωB97M-V": 2.32, "PBE0-D3(BJ)": 2.38, "r²SCAN-D4": 2.31, "B2GP-PLYP-D3(BJ)": 2.45, "CCSD(T)": 2.3}, {"member": "e⁻ + PHBr → PBr + H⁻ (X = Br)", "ωB97M-V": 2.32, "PBE0-D3(BJ)": 2.39, "r²SCAN-D4": 2.31, "B2GP-PLYP-D3(BJ)": 2.45, "CCSD(T)": 2.3}, {"member": "e⁻ + PH(NH2) → P(NH2) + H⁻ (X = NH2, amido)", "note": "The methods disagree on the spin of P(NH2): the singlet is lower in ωB97M-V, by up to 0.10 eV. The relaxed P(NH2) is taken as the triplet in every method. PH(NH2) keeps 1 imaginary mode, of up to 79i cm⁻¹, which pushing the atoms that way didn't remove.", "ωB97M-V": 2.52, "PBE0-D3(BJ)": 2.57, "r²SCAN-D4": 2.49, "B2GP-PLYP-D3(BJ)": 2.64, "CCSD(T)": 2.49}, {"member": "e⁻ + PH(NMe2) → P(NMe2) + H⁻ (X = NMe2, dimethylamido)", "note": "In the reference determinant of CCSD(T), P(NMe2) is a mixture of spins (⟨S²⟩ is 0.63, against 0.00 for a pure singlet), which makes CCSD(T) less sure.", "ωB97M-V": 2.33, "PBE0-D3(BJ)": 2.55, "r²SCAN-D4": 2.5, "B2GP-PLYP-D3(BJ)": 2.61, "CCSD(T)": 2.4}, {"member": "e⁻ + PH(OH) → P(OH) + H⁻ (X = OH, hydroxo)", "ωB97M-V": 2.38, "PBE0-D3(BJ)": 2.45, "r²SCAN-D4": 2.38, "B2GP-PLYP-D3(BJ)": 2.52, "CCSD(T)": 2.37}, {"member": "e⁻ + PH(OMe) → P(OMe) + H⁻ (X = OMe, methoxo)", "ωB97M-V": 2.4, "PBE0-D3(BJ)": 2.46, "r²SCAN-D4": 2.39, "B2GP-PLYP-D3(BJ)": 2.53, "CCSD(T)": 2.39}], "agreement": {"margin": 0.05, "all methods": {"on_each_member's_sign": {"agree": 14, "disagree": 0}, "on_each_pair's_order": {"agree": 48, "disagree": 1, "too_close_to_tell": 42}}, "PBE0-D3(BJ) against ωB97M-V": {"on_each_member's_sign": {"agree": 14, "disagree": 0}, "on_each_pair's_order": {"agree": 49, "disagree": 1, "too_close_to_tell": 41}, "mean_difference": 0.0721, "mean_absolute_difference_as_percent_of_the_mean_size": 3.0, "mean_absolute_difference_in_changes_between_members_as_percent_of_their_mean_size": 32.5}, "r²SCAN-D4 against ωB97M-V": {"on_each_member's_sign": {"agree": 14, "disagree": 0}, "on_each_pair's_order": {"agree": 49, "disagree": 1, "too_close_to_tell": 41}, "mean_difference": 0.0114, "mean_absolute_difference_as_percent_of_the_mean_size": 0.9, "mean_absolute_difference_in_changes_between_members_as_percent_of_their_mean_size": 38.3}, "B2GP-PLYP-D3(BJ) against ωB97M-V": {"on_each_member's_sign": {"agree": 14, "disagree": 0}, "on_each_pair's_order": {"agree": 49, "disagree": 1, "too_close_to_tell": 41}, "mean_difference": 0.144, "mean_absolute_difference_as_percent_of_the_mean_size": 5.9, "mean_absolute_difference_in_changes_between_members_as_percent_of_their_mean_size": 28.0}, "CCSD(T) against ωB97M-V": {"on_each_member's_sign": {"agree": 14, "disagree": 0}, "on_each_pair's_order": {"agree": 53, "disagree": 0, "too_close_to_tell": 38}, "mean_difference": -0.0157, "mean_absolute_difference_as_percent_of_the_mean_size": 1.1, "mean_absolute_difference_in_changes_between_members_as_percent_of_their_mean_size": 20.3}}}, {"quantity": "the threshold at 0 K of dissociative ionisation, in eV", "methods_and_checks": ["A threshold is the least energy that an electron has to bring for the parts at rest, with no barrier or resonance calculated, and a negative one means that the step gives out energy. Single points in PySCF, in a triple-zeta basis with diffuse functions (quadruple zeta for CCSD(T)), on ωB97X-D3(BJ) structures, with a shared spin–orbit shift and, unless the value is vertical, zero-point energy. A member may never have been made. Each ion has the lowest form that any start reached. Other isomers weren't searched for, and may lie lower. The check that follows covers only the members that are marked as within it. On 16 measured thresholds of dissociative ionisation (of halomethanes, three hydrides and three carbonyls), ωB97M-V is off by a mean of 0.25 eV (2.1%), which passes the limit of 3% that was set beforehand, as do its trends."], "members": [{"member": "e⁻ + PH2 → PH⁺ + H + 2 e⁻ (X = H)", "ωB97M-V": 13.27, "PBE0-D3(BJ)": 13.45, "r²SCAN-D4": 13.63, "B2GP-PLYP-D3(BJ)": 13.25, "CCSD(T)": 13.37}, {"member": "e⁻ + PHMe → PMe⁺ + H + 2 e⁻ (X = Me)", "ωB97M-V": 11.9, "PBE0-D3(BJ)": 12.01, "r²SCAN-D4": 12.11, "B2GP-PLYP-D3(BJ)": 11.93, "CCSD(T)": 12.06}, {"member": "e⁻ + PHEt → PEt⁺ + H + 2 e⁻ (X = Et)", "ωB97M-V": 11.23, "PBE0-D3(BJ)": 11.18, "r²SCAN-D4": 11.25, "B2GP-PLYP-D3(BJ)": 11.27, "CCSD(T)": 11.38}, {"member": "e⁻ + PH(iPr) → P(iPr)⁺ (rearranged) + H + 2 e⁻ (X = iPr, isopropyl)", "note": "P(iPr)⁺ has 1 new P–C contact at a bonding distance (2.10 Å). So this value isn't comparable with an intact ion's.", "ωB97M-V": 11.08, "PBE0-D3(BJ)": 11.01, "r²SCAN-D4": 11.09, "B2GP-PLYP-D3(BJ)": 11.12, "CCSD(T)": 11.25}, {"member": "e⁻ + PH(tBu) → P(tBu)⁺ (rearranged) + H + 2 e⁻ (X = tBu, tert-butyl)", "note": "P(tBu)⁺ has 1 stretched or broken C–C bond (2.82 Å) and 1 new P–C contact at a bonding distance (1.81 Å). So this value isn't comparable with an intact ion's.", "ωB97M-V": 10.25, "PBE0-D3(BJ)": 10.22, "r²SCAN-D4": 10.18, "B2GP-PLYP-D3(BJ)": 10.33, "CCSD(T)": 10.56}, {"member": "e⁻ + PH(CF3) → P(CF3)⁺ (rearranged) + H + 2 e⁻ (X = CF3, trifluoromethyl)", "note": "P(CF3)⁺ has 1 stretched or broken C–F bond (2.51 Å) and 1 new P–F contact at a bonding distance (1.55 Å). So this value isn't comparable with an intact ion's.", "ωB97M-V": 11.29, "PBE0-D3(BJ)": 11.39, "r²SCAN-D4": 11.35, "B2GP-PLYP-D3(BJ)": 11.38, "CCSD(T)": 11.56}, {"member": "e⁻ + PH(SiH3) → P(SiH3)⁺ (rearranged) + H + 2 e⁻ (X = SiH3, silyl)", "note": "P(SiH3)⁺ has 1 stretched or broken Si–H bond (2.60 Å) and 1 new P–H contact at a bonding distance (1.42 Å). So this value isn't comparable with an intact ion's.", "ωB97M-V": 11.17, "PBE0-D3(BJ)": 11.21, "r²SCAN-D4": 11.31, "B2GP-PLYP-D3(BJ)": 11.15, "CCSD(T)": 11.31}, {"member": "e⁻ + PHCl → PCl⁺ + H + 2 e⁻ (X = Cl)", "ωB97M-V": 12.11, "PBE0-D3(BJ)": 12.23, "r²SCAN-D4": 12.3, "B2GP-PLYP-D3(BJ)": 12.11, "CCSD(T)": 12.2}, {"member": "e⁻ + PHBr → PBr⁺ + H + 2 e⁻ (X = Br)", "ωB97M-V": 11.95, "PBE0-D3(BJ)": 12.02, "r²SCAN-D4": 12.08, "B2GP-PLYP-D3(BJ)": 11.9, "CCSD(T)": 11.99}, {"member": "e⁻ + PH(NH2) → P(NH2)⁺ + H + 2 e⁻ (X = NH2, amido)", "note": "PH(NH2) keeps 1 imaginary mode, of up to 79i cm⁻¹, which pushing the atoms that way didn't remove.", "ωB97M-V": 10.64, "PBE0-D3(BJ)": 10.73, "r²SCAN-D4": 10.77, "B2GP-PLYP-D3(BJ)": 10.6, "CCSD(T)": 10.69}, {"member": "e⁻ + PH(NMe2) → P(NMe2)⁺ + H + 2 e⁻ (X = NMe2, dimethylamido)", "ωB97M-V": 9.97, "PBE0-D3(BJ)": 10.0, "r²SCAN-D4": 10.0, "B2GP-PLYP-D3(BJ)": 9.87, "CCSD(T)": 9.95}, {"member": "e⁻ + PH(OH) → P(OH)⁺ + H + 2 e⁻ (X = OH, hydroxo)", "ωB97M-V": 11.43, "PBE0-D3(BJ)": 11.57, "r²SCAN-D4": 11.65, "B2GP-PLYP-D3(BJ)": 11.43, "CCSD(T)": 11.54}, {"member": "e⁻ + PH(OMe) → P(OMe)⁺ + H + 2 e⁻ (X = OMe, methoxo)", "ωB97M-V": 10.95, "PBE0-D3(BJ)": 11.07, "r²SCAN-D4": 11.11, "B2GP-PLYP-D3(BJ)": 10.9, "CCSD(T)": 11.03}], "agreement": {"margin": 0.05, "all methods": {"on_each_member's_sign": {"agree": 13, "disagree": 0}, "on_each_pair's_order": {"agree": 72, "disagree": 2, "too_close_to_tell": 4}}, "PBE0-D3(BJ) against ωB97M-V": {"on_each_member's_sign": {"agree": 13, "disagree": 0}, "on_each_pair's_order": {"agree": 75, "disagree": 1, "too_close_to_tell": 2}, "mean_difference": 0.0654, "mean_absolute_difference_as_percent_of_the_mean_size": 0.8, "mean_absolute_difference_in_changes_between_members_as_percent_of_their_mean_size": 9.2}, "r²SCAN-D4 against ωB97M-V": {"on_each_member's_sign": {"agree": 13, "disagree": 0}, "on_each_pair's_order": {"agree": 74, "disagree": 1, "too_close_to_tell": 3}, "mean_difference": 0.122, "mean_absolute_difference_as_percent_of_the_mean_size": 1.2, "mean_absolute_difference_in_changes_between_members_as_percent_of_their_mean_size": 13.4}, "B2GP-PLYP-D3(BJ) against ωB97M-V": {"on_each_member's_sign": {"agree": 13, "disagree": 0}, "on_each_pair's_order": {"agree": 75, "disagree": 0, "too_close_to_tell": 3}, "mean_difference": 0.0, "mean_absolute_difference_as_percent_of_the_mean_size": 0.4, "mean_absolute_difference_in_changes_between_members_as_percent_of_their_mean_size": 6.6}, "CCSD(T) against ωB97M-V": {"on_each_member's_sign": {"agree": 13, "disagree": 0}, "on_each_pair's_order": {"agree": 76, "disagree": 0, "too_close_to_tell": 2}, "mean_difference": 0.127, "mean_absolute_difference_as_percent_of_the_mean_size": 1.1, "mean_absolute_difference_in_changes_between_members_as_percent_of_their_mean_size": 10.5}}}, {"quantity": "the threshold at 0 K of dissociative attachment, with the electron on what remains, in eV", "methods_and_checks": ["A threshold is the least energy that an electron has to bring for the parts at rest, with no barrier or resonance calculated, and a negative one means that the step gives out energy. Single points in PySCF, in a triple-zeta basis with diffuse functions (quadruple zeta for CCSD(T)), on ωB97X-D3(BJ) structures, with a shared spin–orbit shift and, unless the value is vertical, zero-point energy. A member may never have been made. Each ion has the lowest form that any start reached. Other isomers weren't searched for, and may lie lower. Thresholds of attachment aren't checked against measurements."], "members": [{"member": "e⁻ + PH2 → PH⁻ + H (X = H)", "ωB97M-V": 2.28, "PBE0-D3(BJ)": 2.24, "r²SCAN-D4": 2.27, "B2GP-PLYP-D3(BJ)": 2.29, "CCSD(T)": 2.27}, {"member": "e⁻ + PHMe → PMe⁻ + H (X = Me)", "ωB97M-V": 2.6, "PBE0-D3(BJ)": 2.57, "r²SCAN-D4": 2.6, "B2GP-PLYP-D3(BJ)": 2.59, "CCSD(T)": 2.57}, {"member": "e⁻ + PHEt → PEt⁻ + H (X = Et)", "ωB97M-V": 2.49, "PBE0-D3(BJ)": 2.45, "r²SCAN-D4": 2.46, "B2GP-PLYP-D3(BJ)": 2.47, "CCSD(T)": 2.44}, {"member": "e⁻ + PH(iPr) → P(iPr)⁻ + H (X = iPr, isopropyl)", "ωB97M-V": 2.45, "PBE0-D3(BJ)": 2.43, "r²SCAN-D4": 2.44, "B2GP-PLYP-D3(BJ)": 2.44, "CCSD(T)": 2.41}, {"member": "e⁻ + PH(tBu) → P(tBu)⁻ + H (X = tBu, tert-butyl)", "ωB97M-V": 2.41, "PBE0-D3(BJ)": 2.39, "r²SCAN-D4": 2.39, "B2GP-PLYP-D3(BJ)": 2.4, "CCSD(T)": 2.36}, {"member": "e⁻ + PH(CF3) → P(CF3)⁻ + H (X = CF3, trifluoromethyl)", "ωB97M-V": 1.44, "PBE0-D3(BJ)": 1.44, "r²SCAN-D4": 1.45, "B2GP-PLYP-D3(BJ)": 1.44, "CCSD(T)": 1.44}, {"member": "e⁻ + PH(SiH3) → P(SiH3)⁻ + H (X = SiH3, silyl)", "ωB97M-V": 1.62, "PBE0-D3(BJ)": 1.57, "r²SCAN-D4": 1.57, "B2GP-PLYP-D3(BJ)": 1.62, "CCSD(T)": 1.59}, {"member": "e⁻ + PHCl → PCl⁻ + H (X = Cl)", "ωB97M-V": 1.9, "PBE0-D3(BJ)": 1.88, "r²SCAN-D4": 1.93, "B2GP-PLYP-D3(BJ)": 1.88, "CCSD(T)": 1.88}, {"member": "e⁻ + PHBr → PBr⁻ + H (X = Br)", "ωB97M-V": 1.78, "PBE0-D3(BJ)": 1.76, "r²SCAN-D4": 1.81, "B2GP-PLYP-D3(BJ)": 1.76, "CCSD(T)": 1.75}, {"member": "e⁻ + PH(NH2) → P(NH2)⁻ + H (X = NH2, amido)", "note": "PH(NH2) keeps 1 imaginary mode, of up to 79i cm⁻¹, which pushing the atoms that way didn't remove.", "ωB97M-V": 2.68, "PBE0-D3(BJ)": 2.64, "r²SCAN-D4": 2.67, "B2GP-PLYP-D3(BJ)": 2.66, "CCSD(T)": 2.64}, {"member": "e⁻ + PH(NMe2) → P(NMe2)⁻ + H (X = NMe2, dimethylamido)", "ωB97M-V": 2.53, "PBE0-D3(BJ)": 2.48, "r²SCAN-D4": 2.5, "B2GP-PLYP-D3(BJ)": 2.51, "CCSD(T)": 2.48}, {"member": "e⁻ + PH(OH) → P(OH)⁻ + H (X = OH, hydroxo)", "ωB97M-V": 2.53, "PBE0-D3(BJ)": 2.5, "r²SCAN-D4": 2.54, "B2GP-PLYP-D3(BJ)": 2.53, "CCSD(T)": 2.51}, {"member": "e⁻ + PH(OMe) → P(OMe)⁻ + H (X = OMe, methoxo)", "ωB97M-V": 2.46, "PBE0-D3(BJ)": 2.41, "r²SCAN-D4": 2.45, "B2GP-PLYP-D3(BJ)": 2.46, "CCSD(T)": 2.44}], "agreement": {"margin": 0.05, "all methods": {"on_each_member's_sign": {"agree": 13, "disagree": 0}, "on_each_pair's_order": {"agree": 68, "disagree": 0, "too_close_to_tell": 10}}, "PBE0-D3(BJ) against ωB97M-V": {"on_each_member's_sign": {"agree": 13, "disagree": 0}, "on_each_pair's_order": {"agree": 69, "disagree": 0, "too_close_to_tell": 9}, "mean_difference": -0.0315, "mean_absolute_difference_as_percent_of_the_mean_size": 1.4, "mean_absolute_difference_in_changes_between_members_as_percent_of_their_mean_size": 3.8}, "r²SCAN-D4 against ωB97M-V": {"on_each_member's_sign": {"agree": 13, "disagree": 0}, "on_each_pair's_order": {"agree": 69, "disagree": 0, "too_close_to_tell": 9}, "mean_difference": -0.00692, "mean_absolute_difference_as_percent_of_the_mean_size": 0.9, "mean_absolute_difference_in_changes_between_members_as_percent_of_their_mean_size": 5.9}, "B2GP-PLYP-D3(BJ) against ωB97M-V": {"on_each_member's_sign": {"agree": 13, "disagree": 0}, "on_each_pair's_order": {"agree": 69, "disagree": 0, "too_close_to_tell": 9}, "mean_difference": -0.00923, "mean_absolute_difference_as_percent_of_the_mean_size": 0.5, "mean_absolute_difference_in_changes_between_members_as_percent_of_their_mean_size": 2.6}, "CCSD(T) against ωB97M-V": {"on_each_member's_sign": {"agree": 13, "disagree": 0}, "on_each_pair's_order": {"agree": 69, "disagree": 0, "too_close_to_tell": 9}, "mean_difference": -0.03, "mean_absolute_difference_as_percent_of_the_mean_size": 1.3, "mean_absolute_difference_in_changes_between_members_as_percent_of_their_mean_size": 4.1}}}]}